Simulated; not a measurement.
{"formula": "Fe2Si", "space_group": "P-3m1", "property": "dilute substitutional solute", "of": {"solute": "Te"}, "method": {"name": "r²SCAN supercell, relaxed in a fixed cell and corrected for its strain", "program": "dft", "known_error": "In pure non-magnetic metals, plain r²SCAN missed 22 measured heats of solution by 0.13 eV on average and up to 0.5, 32 changes of volume by 0.6 Å³ and up to 3.8, with transition metals' the worst, and 18 bindings with a vacancy by 0.07 eV and up to 0.2, and all three heats at saturation were 0.3 to 0.7 eV too high; no compound was checked; no magnet was checked in this functional."}, "notes": ["One atom of Te took the place of one of Si or Fe in an antiferromagnetic supercell of 84 atoms that repeats every 10.3 Å, and the atoms were relaxed in the fixed cell. Each of four unlike sites was calculated.", "An element's sites are numbered in the order in which the structure lists them.", "The remaining notes are on the crystal's structure and ground state.", "r²SCAN puts the magnetic metals Cr, Fe and Co too low in energy beside many of their compounds, so one that has been made can seem unstable, most of all where that element is among its competing phases.", "r²SCAN can give a metal moments that are too large, or that the real one lacks, and can choose the wrong order."], "values": {"replaces": "Si", "heat_of_solution_from_its_element_eV": 3.12, "chemical_potential_of_the_replaced_atom_for_that_heat_from_its_element_eV": -0.39, "heat_of_solution_at_saturation_eV": 3.23, "change_of_volume_Å3_per_solute_atom": 10.5}, "structure": {"cell": {"a": 3.898, "c": 4.813}, "sites": [["Fe", "1a", 0, 0, 0], ["Fe", "1b", 0, 0, 0.5], ["Fe", "2d", "1/3", "2/3", 0.1789], ["Si", "2d", "1/3", "2/3", 0.6797]], "relaxed_in": "r²SCAN", "starting_structure": "a calculated one from the Materials Project"}, "ground_state": {"method": "r²SCAN", "program": "dft", "energy_above_hull_meV_per_atom": 28, "magnetic_order": "antiferromagnetic"}, "notes_on_the_results": {"notes": ["Its heat of solution on Si is 3.12 eV, counted from trigonal Te (space group P3_121). By these energies the host lies above a mixture of other phases, and so can't grow in equilibrium. The conditions that those would set stand in for its growth, with a chemical potential, counted from the element at 0 K, of −0.39 eV for Si. The heat would be 3.78 eV on Fe1, 4.90 eV on Fe2 and 5.48 eV on Fe3. At saturation the heat on Si is 3.23 eV, with chemical potentials, counted from the elements at 0 K, of −0.11 eV for Te and −0.39 eV for Si, in equilibrium with solid FeSi from the Materials Project and solid FeTe from the Materials Project. The higher the heat at saturation, the less dissolves. The host lies 28 meV per atom above its competing phases of other formulas, and is taken as level with them for the chemical potentials, which is a convention: setting them by the host and some of those phases could move a heat by many times that much.", "With the Te on Si, relaxing moves the nearest atoms: 11 Fe by 0.06 Å outwards on average. The Te stays on the site, and as nearest neighbours has 11 Fe at 2.41 to 2.78 Å. By the cell's stress and the host's bulk modulus, each atom of Te would swell the crystal by 10.5 Å³, or 100% of a mean atom's volume. For the fixed cell's strain, 0.06 eV has been taken off its energy there. For a large misfit, larger cells changed the heats by up to 0.2 eV in our three tests, and may change them by more. The Te itself has next to no moment. The cell has a net moment of 0.18 μB.", "On Fe1 the Te would change the volume by +8.7 Å³, and has 8 Fe at 2.42 Å and 6 Si at 2.84 Å. On Fe2 it would change the volume by +20.4 Å³, and has 8 Fe at 2.51 to 2.69 Å and 6 Si at 2.66 Å.", "With the Te on Fe3, a check fails. It changes the moments of atoms over 5.5 Å away by up to 0.3 μB, so the supercell has left the crystal's magnetic state. That bears only on a much dearer site's figure.", "No site between the atoms was calculated. Each cell was relaxed again after the Te had been pushed 0.3 Å off its place, so that no symmetry could hold it. That gained no more than 0.02 eV. A lower form may still have been missed. Zero-point motion and the entropy of vibrations are left out."]}, "run_times": {"this_property": ["Choice of a supercell: 2 s on 16 vCPUs (AMD EPYC).", "r²SCAN single point (12 atoms, 1,260 k-points, spin-polarised): 83 s on 16 vCPUs (AMD EPYC).", "r²SCAN single point, 3 runs (spin-polarised): from 97 s (12 atoms, 1,260 k-points) to 10 min (84 atoms, 180 k-points) on 16 vCPUs (AMD EPYC), summing to 13 min.", "r²SCAN single point, 3 runs (84 atoms, 180 k-points, spin-polarised): 10 to 19 min each on 32 vCPUs (Intel Xeon), summing to 46 min.", "r²SCAN relaxation in a fixed cell, 12 runs (84 atoms, 3×3×3 k-mesh, spin-polarised): from 2.3 min (4 steps) to 18 min (10 steps) on 16 vCPUs (AMD EPYC), summing to 77 min.", "Together these used 49 vCPU-hours.", "Its runs, timed or not, include those on the perfect crystal, but not any shared ones behind its elements' energies and its competing phases."]}}